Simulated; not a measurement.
{"formula": "Sc8Ru2Ga", "space_group": "Imm2", "property": "surface energy and work function", "of": {"face": "(1 0 0)", "termination": "Sc8Ru2Ga, with Sc8Ru2Ga at 2.40 Å beneath it as cut"}, "method": {"name": "r²SCAN on a slab", "program": "dft", "known_error": "In our r²SCAN tests, work functions were 0.2 eV too low on average and up to 0.7 (37 faces of 16 crystals), and five elements' mean surface energies within 21% of measurement; compounds' are untested."}, "notes": ["The surface stress is rough: in our test on one face of a metal, it went from 0.8 to 1.9 N/m with the mesh and the thickness.", "The cut breaks 23.3 Sc–Sc (3.02 to 3.46 Å), 8.5 Sc–Ru (2.78 to 2.95 Å) and 6.4 Sc–Ga (3.06 Å) bonds per nm², for the two new faces together.", "The slab is bare and stoichiometric. A learned potential (PET-OMat) chose its cut and starting positions, from which r²SCAN relaxed it. A reconstruction may have been missed, and no other thickness was tried."], "values": {"surface_energy_J_per_m2": 1.36, "work_function_eV": 3.46, "tensile_surface_stress_averaged_over_directions_N_per_m": 0.9, "outer_atoms_move_out_from_slab_middle_A": {"Sc": {"least": -0.47, "greatest": 0.26}, "Ru": -0.46, "Ga": -0.18}}, "structure": {"cell": {"a": 4.807, "b": 14.65, "c": 6.443}, "sites": [["Sc", "2a", 0, 0, 0], ["Sc", "2b", 0, 0.5, 0.2155], ["Sc", "4d", 0, 0.166, 0.6317], ["Sc", "4d", 0, 0.2099, 0.0936], ["Sc", "4d", 0, 0.3877, 0.7765], ["Ru", "4d", 0, 0.3301, 0.3976], ["Ga", "2a", 0, 0, 0.4222]], "relaxed_in": "r²SCAN", "starting_structure": "a calculated one from the Alexandria database", "slab": {"atoms": 55, "thickness_A": 12.0, "surface_cell": {"a": 6.44, "b": 14.65, "gamma": 90.0}}}, "ground_state": {"method": "r²SCAN", "program": "dft", "energy_above_hull_meV_per_atom": 28, "magnetic_order": "none"}, "run_times": {"this_property": ["The learned potential PET-OMat, first guess at the structure, which DFT may not use (11 atoms): 7 s on 4 vCPUs (AMD EPYC).", "The learned potential PET-OMat, screening and relaxations of candidate slabs, 4 runs (at most 112 atoms): from 44 s (1 face) to 6.4 min (14 faces) on 16 vCPUs (AMD EPYC), summing to 9.4 min.", "r²SCAN relaxation in a fixed cell, 5 runs (cell with vacuum): from 43 s (22 atoms, 64 k-points, 5 steps) to 3.4 min (55 atoms, 18 k-points, 8 steps) on 16 vCPUs, summing to 9.9 min.", "r²SCAN single point, 10 runs: from 30 s (22 atoms, 108 k-points, cell with vacuum) to 3.4 min (22 atoms, 540 k-points) on 16 vCPUs, summing to 18 min.", "Together these used 9.8 vCPU-hours.", "These runs were for 5 cuts of its faces together."]}}